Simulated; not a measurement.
{"film": "amorphous In–Ga oxide (In:Ga = 2:1)", "defect": "an oxygen vacancy", "method": "Plane-wave PAW DFT in VASP 6.6.1, with the potentials In_d, Ga_d_GW, Zn, O and H, at 450 eV, in a periodic amorphous cell of about 72 metal atoms, made self-consistent at the one k-point (¼, ¼, ¼). Each run begins with a rough one in PBEsol, which in a charged cell gives a BRMIX warning, as it starts from neutral atoms. Every run is a single point at a structure that r²SCAN relaxed in our DFT code, in a cell that a learned potential had quenched. A defect's structure is a minimum from a search about one site. It needn't be the lowest there, nor its charge the stable one. The cell has one defect for about 100 O, and a uniform background cancels any charge. Its O are matched to the perfect film's by the least movement, which also names any vacant site, and a distance from the defect is from the nearest of that site and its H. r²SCAN and LAK are meta-GGAs, and HSE06 is a screened hybrid. A quadrupole coupling, as NMR sees it, is C_Q = eQV_zz/h, where V_zz is the largest principal value in size of the electric field gradient at the nucleus, with the atoms at rest and no spin. η is that tensor's asymmetry, from 0 to 1, and near 1 the sign of C_Q means little. Q is 2.85783 for ²H, −25.58 for ¹⁷O, 772 for ¹¹⁵In, 107 for ⁷¹Ga and 122 for ⁶⁷Zn, in mb (Pyykkö, Mol. Phys. 116, 1328, 2018), the last good to 8%. The cores are frozen, so their polarisation is left out. The atoms described are any H, any hydroxyl's O, the nearest metal to any H on metal and, where electrons are trapped, the nearby metal or pair of metals whose spheres gain most s electrons in r²SCAN. Beside an H, those must also match the metals that hold the electrons in our DFT code. If that leaves no O or no metal, the most changed one is added, which is that within 4 Å whose 1s level the defect moves most, up or down. In, Ga and Zn count as bonded to O within 2.65, 2.35 and 2.5 Å, and to H within 2.45, 2.2 and 2.25, and H to O within 1.3.", "film's_making": "The film is modelled by 8 cubic, periodic and stoichiometric cells of 180 atoms, with no surface and no hydrogen of their own. A learned potential cooled each from a melt, at 10 K/ps from 1,900 to 700 K, at no pressure. r²SCAN relaxed the cells to zero pressure, though a cube keeps a shear stress of about 1 GPa, and aged them: it put a vacancy (neutral, and +2) or a proton at each O, or a hydride beside each metal atom, relaxed, undid that and relaxed again, and kept any form that was over 0.04 eV lower with no O–O or metal–metal bond. A wider search can still find lower ones. A sputtered or ALD film isn't made so, and its structure may differ.", "known_errors": "Against PySCF's r²SCAN with all electrons in 11 small molecules, the gradients at In, Ga and Zn were on average 10 to 12% too small with the usual potentials, and 2 to 4% with semicore ones, which free the next s and p shells. With either they were about 4% too small at O, and 3% too large at H. In four cells of amorphous InGaZnO₄, semicore potentials raised In's by 10%, Ga's by 9% and Zn's by 4%. No value here is corrected for that. In five defects' cells with the usual potentials, a cutoff of 600 eV or four k-points moved an element's in r²SCAN by under 1% on average. No larger cell was tried, and no second code has repeated a film.", "lab_check": "Against seven measured couplings of Zn, Ga and O in crystalline oxides and hydroxides, r²SCAN's median miss was 20%, which misses our bar of 15%, LAK's 20% and HSE06's 18%. r²SCAN's were 20 to 26% too small at three Ga, 43% at the one Zn, and up to 17% too large at three O. With semicore potentials, which we tried afterwards, its median miss was 18%. We found none at In or H, or in a film.", "series": "Quadrupole couplings: oxygen vacancies in amorphous In–Ga oxide (In:Ga = 2:1)", "cell": {"name": "cell 6, site 137", "atoms_with_no_defect": "In48 Ga24 O108", "side_Å": 13.28, "film's_density_g/cm³": 6.44}, "charge": "+2", "metals_about_the_vacant_site_in_the_perfect_film": "In2Ga", "atoms_within_4_Å_of_the_defect_or_described_below,_by_their_numbers_in_this_cell,_xyz_in_Å": "the vacant site: 0.00 0.00 0.00; Ga 55: 0.78 -0.65 1.65; O 149: 0.56 -1.98 0.32; O 138: 0.11 1.04 2.14; O 161: 2.28 0.87 -0.05; In 28: 1.36 1.13 -1.81; O 156: 0.17 -0.51 -2.47; In 14: -0.46 2.65 0.88; O 123: 0.10 2.77 -1.11; O 154: -0.51 -1.49 2.73; O 122: -2.37 2.16 0.14; In 1: 0.78 -2.57 -1.77; O 167: 2.55 -0.90 2.04; O 100: 2.64 -1.74 -1.56; O 124: -2.48 0.91 -2.36; In 47: -1.86 -1.10 -2.85; In 31: 3.51 -0.90 0.13; O 129: -3.21 -1.43 -1.20; In 6: -3.63 0.58 -0.53; O 98: -3.40 -0.19 1.56; In 45: -1.88 -0.02 3.27; Ga 54: 0.89 -3.69 1.01", "about_this_form": ["The film doesn't go back once this defect is undone, so its changes include a lasting rearrangement."], "nuclei": [{"nucleus": "¹⁷O of atom 100", "is": "the most changed O within 4 Å", "neighbours_(and_how_many_O_each_metal_has)": "Ga at 1.81 Å (4 O), In at 2.05 Å (6 O), In at 2.08 Å (6 O)", "from_the_defect_Å": 3.52, "in_the_perfect_film": "Ga at 1.90 Å (4 O), In at 2.12 Å (6 O), In at 2.17 Å (6 O), In at 2.26 Å (6 O)", "moved_from_there_Å": 0.48, "in_the_perfect_film_in_r²SCAN": {"C_Q_MHz": 1.96, "η": 0.67}, "C_Q_MHz": {"r²SCAN": 4.6, "LAK": 4.28, "HSE06": 4.81}, "η": {"r²SCAN": 0.15, "LAK": 0.16, "HSE06": 0.15}}, {"nucleus": "⁷¹Ga of atom 55", "is": "the most changed metal within 4 Å", "neighbours": "O at 1.83, 1.88, 1.89 and 1.89 Å; nearest metal Ga at 3.10 Å", "from_the_defect_Å": 1.94, "in_the_perfect_film": "O at 1.82, 1.84, 1.84 and 1.86 Å; nearest metal Ga at 3.24 Å", "moved_from_there_Å": 0.9, "in_the_perfect_film_in_r²SCAN": {"C_Q_MHz": 4.5, "η": 0.98}, "C_Q_MHz": {"r²SCAN": 25.2, "LAK": 25.2, "HSE06": 26.0}, "η": {"r²SCAN": 0.3, "LAK": 0.3, "HSE06": 0.31}}], "other_atoms_within_4_Å": {"columns": "the atom (and its neighbours), its distance from the defect in Å, C_Q in MHz in the perfect film in r²SCAN, the same here in r²SCAN, LAK and HSE06, and η here in r²SCAN", "rows": ["O 149 (InGa2) 2.08 4.95 5.76 5.40 5.95 0.51", "O 138 (In3Ga) 2.39 0.97 -3.41 -3.20 -3.57 0.71", "O 161 (In3) 2.44 4.71 3.12 2.84 3.33 0.70", "In 28 (5 O, was 6 O) 2.53 -368 -298 -296 -317 0.83", "O 156 (In4, was In3) 2.53 5.33 -2.55 2.34 -2.75 0.98", "In 14 (5 O) 2.83 -203 197 195 205 0.56", "O 123 (In4) 2.99 1.96 -1.64 -1.52 -1.76 0.72", "O 154 (InGa2) 3.15 5.86 5.81 5.40 6.05 0.33", "O 122 (In2Ga, was In3Ga) 3.21 2.36 4.45 4.15 4.65 0.37", "In 1 (6 O) 3.22 415 168 167 176 0.71", "O 167 (In2Ga) 3.39 4.69 5.26 4.94 5.45 0.56", "O 124 (In4) 3.55 -1.80 -2.00 -1.81 -2.15 0.73", "In 47 (6 O, was 5 O) 3.58 -205 -95 -94 -100 0.41", "In 31 (6 O) 3.63 42 188 188 196 0.57", "O 129 (In4) 3.71 -2.81 2.32 2.23 2.42 0.50", "In 6 (6 O) 3.72 249 -154 -152 -162 0.40", "O 98 (In4) 3.74 1.87 -2.31 -2.15 -2.44 0.85", "In 45 (6 O) 3.77 -205 -326 -323 -343 0.24", "Ga 54 (4 O, was 5 O) 3.93 8.4 -14.0 -14.0 -14.5 0.54"]}, "run_times": ["r²SCAN ground state, with core levels and field gradients, in VASP, 2 runs (179 to 180 atoms): 447 to 545 s each on 16 vCPUs (AMD EPYC, Intel Xeon).", "LAK ground state, with core levels and field gradients, in VASP (179 atoms): 666 s on 16 vCPUs (AMD EPYC).", "HSE06 ground state, with core levels and field gradients, in VASP (179 atoms): 2,881 s on 16 vCPUs (Intel Xeon)."]}